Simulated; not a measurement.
{"formula": "RbMnBr2Cl", "space_group": "R-3m", "property": "Bader charges", "method": {"name": "r²SCAN+U+rVV10 (U = 1.7 eV on Mn), with Bader's analysis of the density", "program": "our DFT code", "known_error": "In our tests on over 100 crystals, our DFT code's and VASP's mean charges of an element differed by 0.01 e in the median, and by about 0.3 e at most, in perchlorates, where our DFT code's match a calculation with all the electrons."}, "notes": ["Sites are numbered by element in the order of the structure's list, and are given only where an element's atoms differ by 0.05 e or more.", "A Bader charge is not an oxidation state: in a salt it's usually smaller, and in an alloy it also counts how the atoms share the space.", "Our own script averages the atoms' charges, and gives any maximum of the density on a bond between two like atoms of a non-metal or metalloid to those atoms.", "The remaining notes are on the crystal's structure and ground state.", "In our tests on five chlorides and bromides, the gap in r²SCAN with a U was up to 1.5 eV too narrow.", "r²SCAN+U+rVV10 can choose the wrong magnetic order, or give one to a crystal that really has none."], "values": {"mean_charges_e": {"Rb": 0.88, "Mn": 1.38, "Br": -0.73, "Cl": -0.79}, "charges_of_unlike_sites_e": {"Mn1": 1.34, "Mn2": 1.4}, "mean_basin_volumes_Å3": {"Rb": 29.2, "Mn": 11.6, "Br": 36.0, "Cl": 31.6}}, "structure": {"cell": {"a": 7.337, "c": 27.876}, "sites": [["Rb", "3a", 0, 0, 0], ["Rb", "6c", 0, 0, 0.2254], ["Mn", "3b", 0, 0, 0.5], ["Mn", "6c", 0, 0, 0.3826], ["Br", "18h", 0.1672, 0.8328, 0.558], ["Cl", "9e", 0.5, 0, 0]], "relaxed_in": "r²SCAN+U+rVV10 (U = 1.7 eV on Mn)", "starting_structure": "a calculated one, made by putting other elements into a structure from the Materials Project or the Crystallography Open Database and relaxing it with the learned potential PET-OMat"}, "ground_state": {"method": "r²SCAN+U+rVV10", "program": "our DFT code", "energy_above_hull_meV_per_atom": 7, "magnetic_order": "antiferromagnetic"}, "run_times": {"this_property": ["Our DFT code, r²SCAN+U+rVV10 single point with Bader charges (30 atoms, 50 k-points, spin-polarised): 42 s on 16 vCPUs (Intel Xeon)."]}}